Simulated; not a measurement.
{"formula": "Pb3O2(SeO3)", "space_group": "Cmc2_1", "property": "piezoelectric response", "method": {"name": "r²SCAN+rVV10, from the Berry phases and stresses of strained cells, the Born charges and the vibrations at Γ, at 0 K, with the response to a field in r²SCAN", "program": "dft", "known_error": "In our tests of r²SCAN on three crystals like wurtzite, d₃₃ was 2 to 20% from the measured one, and a soft crystal's coefficients, or those whose electrons' and atoms' parts largely cancel, can be much further off."}, "notes": ["The coefficients are the independent ones of one domain, in Voigt's notation, with x along a and y in the plane of a and b. e is for a held strain, and d for a free crystal. Both change sign in the inverted crystal.", "The values leave out spin–orbit coupling.", "The remaining notes are on the crystal's structure and ground state.", "The gap in r²SCAN+rVV10 is typically 20 to 30% too narrow, by our tests.", "With spin–orbit coupling a gap in r²SCAN+rVV10 is usually too narrow, so it needn't be nearer the real one than the gap without."], "values": {"largest_longitudinal_e_C_per_m2": 0.32, "largest_longitudinal_d_pC_per_N": 6.3, "largest_shear_d_pC_per_N": 23.6, "size_of_hydrostatic_d_pC_per_N": 5.4, "largest_longitudinal_g_mV_m_per_N": 30.5, "largest_thickness_coupling_k2_percent": 0.6, "largest_shear_thickness_coupling_k2_percent": 4.3, "largest_clamped_film_e31f_C_per_m2": 0.61, "largest_harvesting_figure_GPa": 1.8, "e_C_per_m2": {"e15": -0.42, "e24": -0.11, "e31": 0.51, "e32": 0.09, "e33": 0.32}, "d_pC_per_N": {"d15": -23.6, "d24": -7.3, "d31": 6.0, "d32": -3.7, "d33": 3.1}, "elastic_constants_GPa": {"C11": 93.9, "C12": 32.4, "C13": 21.4, "C22": 46.2, "C23": 19.7, "C33": 86.5, "C44": 15.5, "C55": 17.8, "C66": 25.1}}, "structure": {"cell": {"a": 10.523, "b": 10.64, "c": 5.728}, "sites": [["Pb", "4a", 0, 0.1182, 0], ["Pb", "8b", 0.2469, 0.1146, 0.4993], ["Se", "4a", 0, 0.3721, 0.5542], ["O", "4a", 0, 0.2198, 0.4664], ["O", "8b", 0.1284, 0.4308, 0.4063], ["O", "8b", 0.134, 0.0026, 0.2364]], "relaxed_in": "r²SCAN+rVV10", "starting_structure": "a measured one from the Crystallography Open Database"}, "ground_state": {"method": "r²SCAN+rVV10", "program": "dft", "energy_above_hull_meV_per_atom": 0, "magnetic_order": "none"}, "notes_on_the_results": {"notes": ["The longitudinal e is largest in size along c, at +0.32 C/m². Of that, −0.19 comes from the electrons with the atoms held, and +0.51 from the atoms' shifts, to which the vibration at 76 cm⁻¹ (39% Se, 32% O and 29% Pb, by kinetic energy) gives +0.41.", "A plate's most nearly longitudinal thickness vibration has a coupling k² of up to 0.6%, with the plate's normal along c. Along it, the static permittivity with the cell held is 22.4, and the stiffness against stretching is 87 GPa. A shear thickness vibration's k² is up to 4.3%, with the normal along a. Its motion is along (x, y, z) = (0.00, 0.00, 1.00), with an e of 0.42 C/m² in size and a stiffness at zero field of 17.8 GPa. The static permittivity along that normal is 25.1.", "In a film that its substrate holds in the plane, the transverse coefficient e₃₁,f, which is the charge on its faces for a stretch in the plane, is up to 0.61 C/m² in size, with the film's normal along (x, y, z) = (0.83, 0.00, 0.56). With that normal, e₃₁,f is +0.61 C/m² for a stretch along (x, y, z) = (−0.56, 0.00, 0.83), against +0.06 for one across that. Of the +0.61, −0.27 comes from the electrons with the atoms held, and +0.88 from the atoms' shifts, to which the vibration at 357 cm⁻¹ (93% O, by kinetic energy) gives +0.48. The harvesting figure e₃₁,f²/ε is up to 1.8 GPa, with the normal along (x, y, z) = (0.81, 0.00, 0.58), where the film's relative permittivity is 24.3.", "In size, the largest longitudinal d is 6.3 pC/N, along (x, y, z) = (0.85, 0.00, 0.53). The largest voltage coefficient g of a plate with electrodes on its faces, which is d over the free crystal's permittivity, both along its normal, is 30.5 mV m/N, along (x, y, z) = (0.00, 0.90, 0.44). The largest shear coefficient of any cut is 23.6 pC/N in size, with the field along a, and the shear in a plane that contains the field. The hydrostatic coefficient, which is the polarisation that an equal pressure on all sides gives, is 5.4 pC/N in size. For a field along the polar axis, in whichever sense gives the larger result, the least of the three principal strain coefficients is −3.7 pC/N."]}, "run_times": {"this_property": ["r²SCAN+rVV10 finite-difference Γ-point phonons with their ground state (18 atoms, 36 k-points): 2.6 min on 16 vCPUs (Intel Xeon).", "r²SCAN DFPT permittivity and Born charges with their ground state (18 atoms, 36 k-points, further k-points of its own for the field's response): 36 s on 16 vCPUs (AMD EPYC).", "r²SCAN+rVV10 single point with Berry-phase polarisation (18 atoms, 80 k-points): 34 s on 4 vCPUs (Intel Xeon).", "r²SCAN+rVV10 single point with Berry-phase polarisation, 6 runs (18 atoms, 80 k-points): 16 to 35 s each on 16 vCPUs (Intel Xeon), summing to 2.4 min.", "Together these used 92 vCPU-minutes."]}}